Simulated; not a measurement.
{"formula": "V2CoPd", "space_group": "P4/mmm", "property": "optical response and colour of a metal", "method": {"name": "r²SCAN", "program": "dft", "known_error": "In our tests on 21 metals, its reflectance near 633 nm missed the measured one by 4 percentage points in the median, but by 19 to 28 in copper, TiN and AuAl₂, and in an earlier test by 38 in VN."}, "notes": ["The spectrum is that of independent particles, without local fields or spin–orbit coupling. The free electrons' damping isn't calculated, but taken as 0.1 eV. The transitions between bands are smeared by 0.1 eV, and their lifetimes, which would smooth peaks and dips, are left out.", "A reflectance is a flat surface's at normal incidence, and the colour is that of its mirror reflection in daylight. They and ε are means over polarisations. The film is free-standing and has that mean ε, and the sunlight is AM1.5G. The sphere is far smaller than the wavelength, and a value for a range is a mean over photon energy.", "These are the figures of the magnetic order that is given, and can change much with that order. The plasma energy and colour can be far off if the moments are false. Its magnetic order, with its orbitals, has less symmetry than the structure, and so adds to any difference between polarisations. Domains, or warmth, would average that part out.", "The lowest plasmon is taken as the first energy at which ε₁ rises through zero with an ε₂ under 2, or under 5 if that zero is sharp. The strongest peak of energy loss can lie far higher. Over 8 eV ε₁ often grazes zero, so the plasmon can be many eV wide, and another zero could have counted. Its energy hasn't been tested against measurement.", "The remaining notes are on the crystal's structure and ground state.", "r²SCAN puts the magnetic metals Cr, Fe and Co too low in energy beside many of their compounds, so one that has been made can seem unstable, most of all where that element is among its competing phases.", "r²SCAN can give a metal moments that are too large, or that the real one lacks, and can choose the wrong order."], "caution": "The crystal's structure or ground state is in some doubt; see the notes after the results.", "values": {"unscreened_plasma_energy_of_free_electrons_eV": 4.39, "least_unscreened_plasma_energy_over_polarisations_eV": 4.29, "polarisation_of_plasmon_and_onset": "none, as they are those of the mean ε", "lowest_plasmon_eV": 11.9, "interband_onset_eV": null, "reflectance_percent": {"450 nm": 59, "550 nm": 60, "633 nm": 61, "650 nm": 61}, "permittivity_at_633_nm": {"ε1": -0.16, "ε2": 31}, "interband_ε2": {"0.5 eV": 58, "0.75 eV": 52, "1 eV": 45, "1.25 eV": 38, "1.5 eV": 41, "2 eV": 31, "3 eV": 23, "5 eV": 9.0}, "plasmonic_quality_−ε1/ε2_at_633_nm": 0.0, "colour_CIELAB": {"L*": 82, "a*": -1, "b*": 1, "C*": 1}, "sunlight_absorbed_by_an_opaque_piece_percent": 37, "daylight_through_a_10_nm_film_percent": 14, "width_of_hyperbolic_range_eV": 0.0, "absorption_of_a_small_sphere_in_water_um2_per_um3": {"400 to 700 nm": 10, "700 to 1350 nm": 3.5}, "mean_interband_ε2_from_800_to_2500_nm": 46}, "structure": {"cell": {"a": 2.661, "c": 7.311}, "sites": [["V", "2g", 0, 0, 0.2288], ["Co", "1c", 0.5, 0.5, 0], ["Pd", "1d", 0.5, 0.5, 0.5]], "relaxed_in": "r²SCAN", "starting_structure": "a calculated one from the Alexandria database"}, "ground_state": {"method": "r²SCAN", "program": "dft", "energy_above_hull_meV_per_atom": 67, "magnetic_order": "antiferromagnetic"}, "notes_on_the_results": {"notes": ["The free electrons' plasma energy is 4.39 eV (4.4 across c and 4.3 along c). The mean ε₁ first rises through zero at 1.02 eV, but with an ε₂ of 47 that is too damped to count as a plasmon. The lowest zero that is sharp, or has little loss, is the plasmon at 11.90 eV.", "The mean ε₂ of the transitions between bands is already over 1 at 0.3 eV, the lowest energy that is looked at, so no onset is given. A clear window, in which it stays under 1 just above the plasmon, is looked for only where the plasmon lies under 5 eV.", "At 633 nm, by axis, ε is 1.0 + 33i across c and −2.5 + 28i along c. Depending on the polarisation, the reflectance runs from 60 to 62%, a contrast of 2 points.", "The absorption of a small sphere of it in water has no strong, clear peak between 0.5 and 5 eV, but rises to 58 μm² per μm³ by 5 eV. The sphere's plasmon needs ε₁ near −3.5 and a small ε₂.", "From 1.54 eV to 2.37 eV, ε₁ is negative for one polarisation and positive for another, and that is the widest of several such stretches. But to count as hyperbolic it has to be larger in size than ε₂ in both, and no such range is 0.05 eV wide. Within that stretch it comes nearest at 1.72 eV, where ε is 0.17 + 36i across c and −2.1 + 35i along c.", "The remaining notes are on the crystal's structure and ground state.", "In its magnetic order, a distortion strains the crystal by up to 0.6%, which is averaged out in the structure that is given."]}, "run_times": {"this_property": ["r²SCAN single point with independent-particle optics (8 atoms, 2,028 k-points, 1,014-point k-mesh for the optics, 138 bands, k·p interpolation between the k-points, spin-polarised): 90 s on 16 vCPUs (Intel Xeon)."]}}